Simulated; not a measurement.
{"formula": "MnF2", "space_group": "P4_2/mnm", "property": "the elastic constants, and the bulk, shear and Young's moduli", "method": {"name": "small strains, starting from the crystal as relaxed in revPBE+D3", "program": "our DFT code", "run_in": "revPBE+D3", "as_run": ["Our DFT code strained the relaxed crystal, in revPBE+D3."], "in_general": "The cell is strained slightly along each independent direction, its atoms are relaxed, and the elastic constants are read from the stresses, in the ground state's own method and magnetic order. The moduli are Hill's means for a dense polycrystal at 0 K. They say how a perfect crystal gives at first, and nothing of when it yields or breaks. Our DFT code, VASP or ABINIT gives the forces and stresses, and our own scripts fit the constants to them. Outside our DFT code they also relax the atoms, and they correct VASP's stress for its cutoff."}, "notes": ["Our DFT code strained the relaxed crystal, in revPBE+D3."], "caution": "Some of these results are doubtful; see the notes after them.", "structure": {"cell": {"a": 4.91, "c": 3.337}, "sites": [["Mn", "2a", 0, 0, 0], ["F", "4f", 0.3031, 0.3031, 0]], "relaxed_in": "revPBE+D3", "starting_structure": "a measured one from the Crystallography Open Database"}, "values": {"bulk_modulus_in_GPa": 85, "shear_modulus_in_GPa": 25, "Young's_modulus_in_GPa": 69}, "notes_on_the_results": {"notes": ["Elastic constants in GPa (atoms relaxed under strains of about 1%, x along a and y in the plane of a and b): C₁₁ = 94.2, C₁₂ = 79.7, C₁₃ = 68.8, C₃₃ = 147, C₄₄ = 25.8, C₆₆ = 65.8.", "A polycrystal, by Hill's mean: bulk modulus 84.5 GPa, shear modulus 25.2 GPa, Young's modulus 68.8 GPa, Poisson's ratio 0.36. The crystal is so anisotropic that the mean is only a rough guide, since Reuss's and Voigt's bounds put the shear modulus between 19.1 and 31.3 GPa."], "on_the_method": {"caveats": ["D3's coefficients change steeply with this crystal's size, which may have given it a false cell, energy, modulus or magnetic order."]}}, "run_times": {"this_calculation": ["Our DFT code, revPBE+D3 relaxation in a fixed cell for the elastic constants, 2 runs (6 atoms, 216 k-points, spin-polarised, 5 steps): 14 to 35 s each on 16 vCPUs (Intel Xeon).", "Our DFT code, revPBE+D3 relaxation in a fixed cell for the elastic constants, 3 runs (6 atoms, 216 k-points, spin-polarised): from 10 s (1 step) to 16 s (4 steps) on 4 vCPUs (Intel Xeon), summing to 41 s.", "Together these used 16 vCPU-minutes."]}}